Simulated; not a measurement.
{"formula": "YSi2", "space_group": "P6/mmm", "property": "dilute substitutional solute", "of": {"solute": "Zr"}, "method": {"name": "r²SCAN supercell, relaxed in a fixed cell and corrected for its strain", "program": "dft", "known_error": "In pure non-magnetic metals, plain r²SCAN missed 22 measured heats of solution by 0.13 eV on average and up to 0.5, 32 changes of volume by 0.6 Å³ and up to 3.8, with transition metals' the worst, and 18 bindings with a vacancy by 0.07 eV and up to 0.2, and all three heats at saturation were 0.3 to 0.7 eV too high; no compound was checked."}, "notes": ["One atom of Zr took the place of one of Y or Si in a supercell of 48 atoms that repeats every 10.7 Å, and the atoms were relaxed in the fixed cell. Each of two unlike sites was calculated.", "No site between the atoms was calculated. Each relaxation kept its starting symmetry, so a lower form with less would have been missed. Zero-point motion and the entropy of vibrations are left out.", "The remaining notes are on the crystal's structure and ground state.", "A real form can lie above another if it is made at high pressure or temperature. DFT can also misrank two forms, as r²SCAN puts rutile above anatase, and hcp Co above bcc."], "values": {"replaces": "Y", "heat_of_solution_from_its_element_eV": -0.99, "chemical_potential_of_the_replaced_atom_for_that_heat_from_its_element_eV": -1.93, "heat_of_solution_at_saturation_eV": 0.98, "change_of_volume_Å3_per_solute_atom": -7.8, "strongest_binding_with_a_neighbouring_vacancy_that_is_not_rare_at_that_chemical_potential_eV": 0.15, "that_vacancy_is_of": "Si"}, "structure": {"cell": {"a": 4.066, "c": 4.002}, "sites": [["Y", "1a", 0, 0, 0], ["Si", "2d", "1/3", "2/3", 0.5]], "relaxed_in": "r²SCAN", "starting_structure": "a calculated one from the Materials Project"}, "ground_state": {"method": "r²SCAN", "program": "dft", "energy_above_hull_meV_per_atom": 96, "magnetic_order": "none"}, "notes_on_the_results": {"notes": ["Its heat of solution on Y is −0.99 eV, counted from ω-Zr (space group P6/mmm, lower in r²SCAN than its usual form), so dissolving it gives off heat. That is for the growth of the host that favours the solute most, with a chemical potential, counted from the element at 0 K, of −1.93 eV for Y, in equilibrium with elemental Si. It would be 0.87 eV on Si, in the growth that favours each. At saturation the heat on Y is 0.98 eV, with chemical potentials, counted from the elements at 0 K, of −1.97 eV for Zr and −1.93 eV for Y, in equilibrium with solid ZrSi₂ from the Materials Project. The higher that is, the less dissolves. The host lies 96 meV per atom above its competing phases, which set the chemical potentials. Its own atoms' are on average that much higher, and one element's may be several times that, which would shift the heats.", "Relaxing moves the nearest atoms: 12 Si by 0.05 Å inwards on average. By the cell's stress and the host's bulk modulus, each atom of Zr would shrink the crystal by 7.8 Å³, or 41% of a mean atom's volume. For the fixed cell's strain, 0.01 eV has been taken off its energy there. The Zr has next to no moment.", "Its binding energy with a vacancy of Si at 3.08 Å is 0.15 eV, so they attract. There the Zr, which is on Y, moves 0.13 Å away from the empty site. With other neighbours it is 0.09 eV for Y at 4.07 Å and −0.02 eV for Y at 4.00 Å. Each is counted from the solute and the vacancy in cells of their own, with every cell corrected for its strain. A lone vacancy takes −0.75 eV on Si and 1.31 eV on Y, in the growth for which the heat of solution is given. A kind that takes over 0.3 eV more than the cheapest is rare, and its binding doesn't count.", "The remaining notes are on the crystal's structure and ground state.", "Another structure of this formula, one from the Materials Project in space group I4_1/amd, lies 17 meV per atom below the crystal."]}, "run_times": {"this_property": ["Choice of a supercell: 3 s on 16 vCPUs (AMD EPYC).", "r²SCAN single point, 3 runs (3 atoms, 3,072 k-points): 8 to 15 s each on 4 vCPUs (AMD EPYC), summing to 38 s.", "r²SCAN single point, 13 runs: from 27 s (48 atoms, 16 k-points, spin-polarised) to 2.9 min (47 atoms, 192 k-points) on 16 vCPUs (AMD EPYC), summing to 17 min.", "r²SCAN relaxation in a fixed cell, 14 runs (16 k-points): from 13 s (48 atoms, 4 steps) to 50 s (47 atoms, 6 steps) on 16 vCPUs (AMD EPYC), summing to 6.4 min.", "Together these used 6.2 vCPU-hours.", "Its runs, timed or not, include those on the perfect crystal, but not any shared ones behind its elements' energies and its competing phases."]}}